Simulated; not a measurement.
{"formula": "Ba5Pt2O9", "space_group": "P321", "property": "Bader charges", "method": {"name": "r²SCAN, with Bader's analysis of the density", "program": "our DFT code", "known_error": "In our tests on over 100 crystals, our DFT code's and VASP's mean charges of an element differed by 0.01 e in the median, and by about 0.3 e at most, in perchlorates, where our DFT code's match a calculation with all the electrons."}, "notes": ["Sites are numbered by element in the order of the structure's list, and are given only where an element's atoms differ by 0.05 e or more.", "A Bader charge is not an oxidation state: in a salt it's usually smaller, and in an alloy it also counts how the atoms share the space.", "Our own script averages the atoms' charges, and gives any maximum of the density on a bond between two like atoms of a non-metal or metalloid to those atoms.", "The values leave out spin–orbit coupling.", "The remaining notes are on the crystal's structure and ground state.", "In our tests on compounds of Rh, Ir, Pd, Pt or Au with oxygen or a halogen, the gap in r²SCAN was typically 30 to 50% narrower than HSE06's, which may itself be too wide.", "With spin–orbit coupling a gap in r²SCAN is usually too narrow, so it needn't be nearer the real one than the gap without."], "caution": "The crystal's structure or ground state is in some doubt; see the notes after the results.", "values": {"mean_charges_e": {"Ba": 1.55, "Pt": 1.42, "O": -1.18}, "charges_of_unlike_sites_e": {"Ba1": 1.47, "Ba2": 1.45, "Ba3": 1.57, "Ba4": 1.59, "Ba5": 1.58, "O1": -1.06, "O2": -1.24, "O3": -1.11, "O4": -1.22, "O5": -1.21}, "mean_basin_volumes_Å3": {"Ba": 23.8, "Pt": 12.3, "O": 13.8}}, "structure": {"cell": {"a": 10.188, "c": 8.926}, "sites": [["Ba", "1a", 0, 0, 0], ["Ba", "2d", "1/3", "2/3", 0.2466], ["Ba", "3e", 0.6339, 0, 0], ["Ba", "3f", 0.6697, 0, 0.5], ["Ba", "6g", 0.0313, 0.3347, 0.7361], ["Pt", "2c", 0, 0, 0.3458], ["Pt", "2d", "1/3", "2/3", 0.5912], ["Pt", "2d", "1/3", "2/3", 0.9001], ["O", "3f", 0.1484, 0, 0.5], ["O", "6g", 0.0069, 0.8329, 0.2215], ["O", "6g", 0.1718, 0.6497, 0.7458], ["O", "6g", 0.1754, 0.4897, 0.0251], ["O", "6g", 0.1764, 0.4938, 0.4664]], "relaxed_in": "r²SCAN", "starting_structure": "a calculated one from the Materials Project"}, "ground_state": {"method": "r²SCAN", "program": "our DFT code", "energy_above_hull_meV_per_atom": 0, "magnetic_order": "none"}, "notes_on_the_results": {"notes": ["The remaining notes are on the crystal's structure and ground state.", "The ground state's band edges weren't searched for again with spin–orbit coupling, so its gap with that may be too wide."]}, "run_times": {"this_property": ["Our DFT code, r²SCAN single point with Bader charges (48 atoms, 80 k-points): 2.3 min on 16 vCPUs (Intel Xeon)."]}}